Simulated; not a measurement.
{"formula": "CsGeAt3", "space_group": "R3m", "property": "band gap", "method": {"name": "HSE06, without phonons or spin–orbit coupling, but for the values that name the coupling", "program": "dft", "known_error": "We have no test against measurement on compounds of Po or At, and in our tests on 56 of Tl, Pb or Bi, HSE06 without spin–orbit coupling missed the measured gap by 0.5 eV on average, and was usually too wide."}, "notes": ["HSE06's band edges were sought on its k-mesh, at points where the ground state's bands lie at or near their edges, and where its own levels pointed to a narrower gap. So a place that symmetry doesn't fix is usually taken from those bands, and is only rough.", "The change that spin–orbit coupling makes to the gap is from HSE06 made self-consistent with it.", "If this is a halide perovskite, its gap with the coupling is far too narrow: in our tests by 0.5 eV with germanium, and in static cubic cells by 1.1 to 2.1 with tin and 1.5 with lead.", "Coordinates of k are in the reciprocal axes of the conventional cell.", "The remaining notes are on the crystal's structure and ground state.", "Nearly all the compounds of At from which the hull is built are copies of like elements' compounds, so a missing competing phase is likelier than usual.", "Spin–orbit coupling, left out unless a result names it, is strong in At. In our r²SCAN tests it raised four astatides' formation energies by 0.2 eV per At atom, lowered KAtF₄'s by as much, and narrowed the astatides' gaps by up to 0.9 eV.", "The ground state's two gaps alone don't show whether spin–orbit coupling has inverted the bands."], "caution": "Some of these results are doubtful; see the notes after them.", "values": {"band_gap_eV": 0.84, "gap_type": "indirect, but nearly direct", "valence_top_at": "zone-boundary point k = (0, 0, 1.5)", "conduction_bottom_at": "near k = (0.03, 0.93, 0.5)", "least_direct_gap_eV": 0.85, "least_direct_gap_at": "zone-boundary point k = (0, 0, 1.5)", "band_gap_with_spin_orbit_eV": 0.32, "least_direct_gap_with_spin_orbit_eV": 0.33}, "structure": {"cell": {"a": 8.511, "c": 10.81}, "sites": [["Cs", "3a", 0, 0, 0], ["Ge", "3a", 0, 0, 0.4604], ["At", "9b", 0.1681, 0.8319, 0.3322]], "relaxed_in": "r²SCAN+rVV10", "starting_structure": "a guess, made by putting other elements into another crystal's structure, with its cell estimated from like compounds, by learned potentials and a fit to DFT's volumes"}, "ground_state": {"method": "r²SCAN+rVV10", "program": "dft", "energy_above_hull_meV_per_atom": 0, "band_gap_eV": 0.65, "band_gap_with_spin_orbit_eV": 0.2, "magnetic_order": "none"}, "notes_on_the_results": {"notes": ["At their nearest, the two edges' k-points lie 0.05 Å⁻¹ apart.", "In so narrow a gap the coupling may have inverted the bands, which this calculation doesn't check."]}, "run_times": {"this_property": ["HSE06 single point with band energies (5 atoms, 80 k-points, bands at 3 k-points): 93 s on 16 vCPUs (Intel Xeon).", "HSE06+SOC single point with band energies, 6 runs (5 atoms, 80 k-points): from 5.1 min (bands at 3 k-points) to 19 min (bands at 15 k-points) on 32 vCPUs (Intel Xeon), summing to 70 min.", "Together these used 38 vCPU-hours."]}}